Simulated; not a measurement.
{"formula": "Y2In3Ge3", "space_group": "Pmmm", "property": "optical response and colour of a metal", "method": {"name": "r²SCAN", "program": "dft", "known_error": "In our tests on 21 metals, its reflectance near 633 nm missed the measured one by 4 percentage points in the median, but by 19 to 28 in copper, TiN and AuAl₂, and in an earlier test by 38 in VN."}, "notes": ["The spectrum is that of independent particles, without local fields or spin–orbit coupling. The free electrons' damping isn't calculated, but taken as 0.1 eV. The transitions between bands are smeared by 0.1 eV, and their lifetimes, which would smooth peaks and dips, are left out.", "A reflectance is a flat surface's at normal incidence, and the colour is that of its mirror reflection in daylight. They and ε are means over polarisations. The film is free-standing and has that mean ε, and the sunlight is AM1.5G. The sphere is far smaller than the wavelength, and a value for a range is a mean over photon energy.", "The lowest plasmon is taken as the first energy at which ε₁ rises through zero with an ε₂ under 2, or under 5 if that zero is sharp. The strongest peak of energy loss can lie far higher. Over 8 eV ε₁ often grazes zero, so the plasmon can be many eV wide, and another zero could have counted. Its energy hasn't been tested against measurement."], "values": {"unscreened_plasma_energy_of_free_electrons_eV": 6.67, "least_unscreened_plasma_energy_over_polarisations_eV": 6.28, "polarisation_of_plasmon_and_onset": "along b", "lowest_plasmon_eV": 13.64, "interband_onset_eV": null, "reflectance_percent": {"450 nm": 68, "550 nm": 68, "633 nm": 70, "650 nm": 70}, "permittivity_at_633_nm": {"ε1": -15, "ε2": 24}, "interband_ε2": {"0.5 eV": 93, "0.75 eV": 57, "1 eV": 40, "1.25 eV": 35, "1.5 eV": 29, "2 eV": 23, "3 eV": 13, "5 eV": 6.3}, "plasmonic_quality_−ε1/ε2_at_633_nm": 0.64, "colour_CIELAB": {"L*": 86, "a*": 1, "b*": 1, "C*": 1}, "sunlight_absorbed_by_an_opaque_piece_percent": 26, "daylight_through_a_10_nm_film_percent": 18, "width_of_hyperbolic_range_eV": 0.0, "absorption_of_a_small_sphere_in_water_um2_per_um3": {"400 to 700 nm": 12, "700 to 1350 nm": 3.1}, "mean_interband_ε2_from_800_to_2500_nm": 46}, "structure": {"cell": {"a": 4.457, "b": 4.71, "c": 8.473}, "sites": [["Y", "2q", 0, 0, 0.2636], ["In", "1e", 0, 0.5, 0], ["In", "2t", 0.5, 0.5, 0.2585], ["Ge", "1b", 0.5, 0, 0], ["Ge", "1d", 0.5, 0, 0.5], ["Ge", "1g", 0, 0.5, 0.5]], "relaxed_in": "r²SCAN", "starting_structure": "a guess, made by putting other elements into a known structure and scaling its cell"}, "ground_state": {"method": "r²SCAN", "program": "dft", "energy_above_hull_meV_per_atom": 80, "magnetic_order": "none"}, "notes_on_the_results": {"notes": ["The free electrons' plasma energy is 6.67 eV (6.7 along a, 7.0 along b and 6.3 along c). The plasmon is given for light polarised along b, where the crystal conducts best. With the transitions between bands, the lowest plasmon lies at 13.64 eV, where that polarisation's ε₁ rises through zero and ε₂, with the free electrons' part, is 0.30.", "For light polarised along b, the ε₂ of the transitions between bands is already over 1 at 0.3 eV, the lowest energy that is looked at, so no onset is given. A clear window, in which it stays under 1 just above the plasmon, is looked for only where the plasmon lies under 5 eV.", "At 633 nm, depending on the polarisation, it reflects 70% along a, 74% along b and 67% along c, a contrast of 8 points by the unrounded values.", "The absorption of a small sphere of it in water has no strong, clear peak between 0.5 and 5 eV, but rises to 81 μm² per μm³ by 5 eV. The sphere's plasmon needs ε₁ near −3.5 and a small ε₂."]}, "run_times": {"this_property": ["r²SCAN single point with independent-particle optics (8 atoms, 336 k-points, 168-point k-mesh for the optics, 114 bands, k·p interpolation between the k-points): 75 s on 4 vCPUs (AMD EPYC)."]}}